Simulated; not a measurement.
{"formula": "ZnMnP2O7", "space_group": "P-1", "property": "relaxed structure and formation energy", "method": {"name": "r²SCAN+U (U = 1.7 eV on Mn)", "program": "dft", "known_error": "On oxides and halides with a U in our tests, it missed measured formation enthalpies by 0.03 eV per atom and volumes by 1% on average. Its competing phases and elements may have used any of our builds. Put on one zero, their energies agreed within 0.13 meV per atom in nine of ten, but about one magnetic run in fifty ended in another state."}, "notes": ["The hull is built from a list of measured and predicted phases of these elements, in the same method. Most of those were relaxed by a learned potential and then loosely by DFT, which in a few left the potential's cell as it was.", "The energies of the metals with a U, and of O₂, F₂ and Cl₂, each have a shift that is fitted to measured formation enthalpies.", "A label such as P1 counts that element's sites, in the structure's order.", "The formation energy is relative to hcp Zn, Mn's fitted energy, black P (measured enthalpies usually start from red P or else from white P, which lies higher) and O₂'s fitted energy.", "Its gap is called direct or indirect in the zone of the magnetic cell, which is twice as large as the crystal's primitive cell and folds its bands.", "In our tests on oxides of divalent Mn or Ni, the gap in r²SCAN with a U was mostly too narrow, by up to 1.8 eV.", "r²SCAN+U can choose the wrong magnetic order, or give one to a crystal that really has none."], "values": {"formation_energy_eV_per_atom": -2.364, "energy_above_hull_meV_per_atom": 8, "band_gap_eV": 3.91, "gap_is_direct": false, "least_direct_gap_eV": 4.01, "density_g_per_cm3": 4.01, "volume_Å3_per_atom": 11.07, "magnetic_order": "antiferromagnetic", "kind_of_order_is_decided_in_this_method": true, "net_moment_μB_per_formula_unit": 0.0, "dimensions_of_bonding": 3, "is_polar": false, "nearest_neighbours_Å": {"P–O": 1.52, "Zn–O": 2.05, "Mn–O": 2.1}, "neighbours": {"Zn": "6 O at 2.05 to 2.19 Å [ZnO₆ octahedron, angles 78 to 112°]", "Mn": "6 O at 2.10 to 2.43 Å", "P1 and P2": "4 O at 1.52 to 1.59 Å", "O1": "1 P at 1.53 Å and 2 Zn at 2.05 and 2.19 Å", "O2, O3 and O5": "1 P at 1.52 to 1.53 Å, 1 Zn at 2.10 to 2.17 Å and 1 Mn at 2.13 to 2.14 Å", "O4": "1 P at 1.52 Å and 2 Mn at 2.10 and 2.38 Å", "O6": "2 P at 1.59 Å (160° apart)", "O7": "1 P at 1.52 Å, 1 Zn at 2.05 Å (P–O–Zn 143°) and 1 Mn at 2.43 Å"}, "shortest_distances_of_other_pairs_Å": {"Zn–Mn": 3.23, "Zn–Zn": 3.3, "Mn–Mn": 3.53}, "lowest_mixture_of_other_formulas": [{"formula": "Mn2P2O7", "space_group": "C2/m", "share_of_atoms": 0.5, "formation_energy_eV_per_atom": -2.459}, {"formula": "Zn2P2O7", "space_group": "Pbcm", "share_of_atoms": 0.5, "formation_energy_eV_per_atom": -2.282, "structure_is_from": "the Materials Project"}], "energy_above_that_mixture_meV_per_atom": 7}, "structure": {"cell": {"a": 5.353, "b": 6.5, "c": 7.444, "alpha": 80.39, "beta": 84.83, "gamma": 72.67}, "sites": [["Zn", "2i", 0.1801, 0.3478, 0.3523], ["Mn", "2i", 0.2011, 0.8436, 0.8408], ["P", "2i", 0.2819, 0.8104, 0.3938], ["P", "2i", 0.2869, 0.315, 0.9135], ["O", "2i", 0.1151, 0.6521, 0.4233], ["O", "2i", 0.1208, 0.0457, 0.3369], ["O", "2i", 0.1317, 0.5404, 0.8268], ["O", "2i", 0.1367, 0.1478, 0.9277], ["O", "2i", 0.4018, 0.3149, 0.0941], ["O", "2i", 0.4602, 0.7553, 0.216], ["O", "2i", 0.4491, 0.7851, 0.5549]], "relaxed_in": "r²SCAN+U (U = 1.7 eV on Mn)", "before_relaxation": {"source": "a calculated one from the Materials Project", "space_group": "P-1", "cell": {"a": 5.621, "b": 6.503, "c": 7.466, "alpha": 81.6, "beta": 85.78, "gamma": 71.99}, "sites": [["Zn", "2i", 0.1689, 0.3476, 0.3467], ["Mn", "2i", 0.2359, 0.8443, 0.8054], ["P", "2i", 0.28, 0.8019, 0.3849], ["P", "2i", 0.3025, 0.3166, 0.9109], ["O", "2i", 0.1163, 0.6477, 0.4263], ["O", "2i", 0.1211, 0.0402, 0.3308], ["O", "2i", 0.1431, 0.5455, 0.8313], ["O", "2i", 0.1848, 0.1394, 0.898], ["O", "2i", 0.3905, 0.3146, 0.1024], ["O", "2i", 0.4357, 0.7286, 0.2051], ["O", "2i", 0.4527, 0.7824, 0.5409]]}}, "notes_on_the_results": {"notes": ["DFT reaches this structure both by itself and after a learned potential has taken the relaxation's first steps. No distortion of lower symmetry was looked for, except any that an order of spins or orbitals brings, so the crystal may be unstable against one.", "Through its 6 O, Zn shares edges with 1 Zn and 2 Mn, and corners with 6 P. Through its 6 O, Mn shares edges with 2 Zn and 1 Mn, and corners with 6 P. Through its 4 O, P1 shares corners with 4 Zn, 2 Mn and 1 P (P–O–P 160°). Through its 4 O, P2 shares corners with 2 Zn, 4 Mn and 1 P (P–O–P 160°).", "The crystal lies 8 meV per atom above another structure of this formula, one from the Materials Project in space group P2_1/c. That structure has a formation energy of −2.371 eV per atom and 11.4 Å³ per atom, and is listed with 44 atoms in its primitive cell. On its own mesh of k-points, that structure's gap is 3.8 eV in r²SCAN+U (a full calculation may find another magnetic order, and a gap that differs by about 1 eV).", "The Zn₂P₂O₇ in the mixture lies 3 meV per atom below a measured form, which is in space group C2/c (COD 2310787).", "Occupations of the d shells' natural orbitals, out of 1 for each spin, with U = 1.7 eV on Mn: Mn, majority 1.00 × 3, 0.99 × 2 and minority 0.09, 0.06, 0.03 × 2, 0.02."]}, "run_times": {"relaxation_and_ground_state": ["The learned potential PET-OMat, first guess at the structure, which DFT may not use (22 atoms): 17 s on 4 vCPUs (AMD EPYC).", "r²SCAN+U single point, 24 runs (spin-polarised): from 8 s (22 atoms, 48 k-points, light settings) to 34 s (44 atoms, 84 k-points) on 16 vCPUs, summing to 5.5 min.", "r²SCAN+U relaxation, 2 runs (22 atoms, spin-polarised): 16 s (24 k-points, 9 steps) and 19 s (48 k-points, 7 steps) on 16 vCPUs (AMD EPYC).", "r²SCAN+U single point with band energies, 2 runs (44 atoms, 84 k-points, spin-polarised): 56 s (bands at 52 k-points) and 1.8 min (bands at 107 k-points) on 16 vCPUs (AMD EPYC).", "Together these used 2.4 vCPU-hours."]}}